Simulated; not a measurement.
{"formula": "Sr2GaAlTe5", "space_group": "Cmc2_1", "property": "Bader charges", "method": {"name": "r²SCAN+rVV10, with Bader's analysis of the density", "program": "our DFT code", "known_error": "In our tests on over 100 crystals, our DFT code's and VASP's mean charges of an element differed by 0.01 e in the median, and by about 0.3 e at most, in perchlorates, where our DFT code's match a calculation with all the electrons."}, "notes": ["Sites are numbered by element in the order of the structure's list, and are given only where an element's atoms differ by 0.05 e or more.", "A Bader charge is not an oxidation state: in a salt it's usually smaller, and in an alloy it also counts how the atoms share the space.", "Our own script averages the atoms' charges, and gives any maximum of the density on a bond between two like atoms of a non-metal or metalloid to those atoms.", "The values leave out spin–orbit coupling.", "The remaining notes are on the crystal's structure and ground state.", "Without spin–orbit coupling, a narrow gap in r²SCAN+rVV10 of a compound of Sb, Te, Hg or Tl can be too wide as well as too narrow.", "With spin–orbit coupling a gap in r²SCAN+rVV10 is usually too narrow, so it needn't be nearer the real one than the gap without."], "values": {"mean_charges_e": {"Sr": 1.48, "Ga": 0.68, "Al": 1.87, "Te": -1.1}, "charges_of_unlike_sites_e": {"Te1": -0.7, "Te2": -1.33, "Te3": -1.06, "Te4": -1.39, "Te5": -1.03}, "mean_basin_volumes_Å3": {"Sr": 20.6, "Ga": 17.1, "Al": 9.3, "Te": 43.3}}, "structure": {"cell": {"a": 4.189, "b": 20.426, "c": 13.276}, "sites": [["Sr", "4a", 0, 0.1146, 0], ["Sr", "4a", 0, 0.1203, 0.3824], ["Ga", "4a", 0, 0.4341, 0.2291], ["Al", "4a", 0, 0.2294, 0.6568], ["Te", "4a", 0, 0.0417, 0.6167], ["Te", "4a", 0, 0.2806, 0.0164], ["Te", "4a", 0, 0.3105, 0.2937], ["Te", "4a", 0, 0.3558, 0.6886], ["Te", "4a", 0, 0.4943, 0.3995]], "relaxed_in": "r²SCAN+rVV10", "starting_structure": "a calculated one from the Alexandria database"}, "ground_state": {"method": "r²SCAN+rVV10", "program": "our DFT code", "energy_above_hull_meV_per_atom": 72, "magnetic_order": "none"}, "run_times": {"this_property": ["Our DFT code, r²SCAN+rVV10 single point with Bader charges (18 atoms, 80 k-points): 33 s on 16 vCPUs (AMD EPYC)."]}}